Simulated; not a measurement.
{"formula": "BaZnP2O7", "space_group": "P-1", "property": "point defect", "of": {"defect": "interstitial O"}, "method": {"name": "HSE06 supercell at one k-point, with the atoms held where r²SCAN left them after a search in PBEsol, and corrected for its size", "program": "VASP 6.6.1, with our DFT code for the band gap and the permittivities, and pydefect 0.10.1 for the correction"}, "notes": ["Charges from +2 to −2 were calculated, in a supercell of 88 atoms whose images lie 10.3 Å apart. There, at one mean-value k-point, away from Γ, VASP relaxed 16 defect structures with PBEsol, and then, with r²SCAN, the best at each charge that the defect held. A relaxation stops, often at its first step in the second functional, once it is predicted to gain under 4 meV more in the first or 8 meV in the second, and that gain is counted. One that runs out of steps may have up to 50 meV left. The size correction (after Kumagai and Oba) uses a static permittivity of 7.0 to 10.5 by axis.", "Each charge's spin was chosen at a k-point that splits degenerate levels, and in PBEsol unless another came close there, so a higher one may be the true one. Only its likeliest places were calculated, so a lower one may have been missed. Only the nearest neighbours are listed, so longer bonds may be left out.", "The remaining notes are on the crystal's structure and ground state.", "The gap in r²SCAN is typically 20 to 30% too narrow, by our tests."], "caution": "Some of these results are doubtful; see the notes after them.", "values": {"host_band_gap_eV": 6.51, "stable_charges": [1, 0, -2], "further_charges_may_be_stable": true, "transition_levels": [{"charges": "+1/0", "above_valence_band_eV": 1.24, "below_conduction_band_eV": 5.26}, {"charges": "0/-2", "above_valence_band_eV": 2.96, "below_conduction_band_eV": 3.55}]}, "structure": {"cell": {"a": 5.311, "b": 7.357, "c": 7.595, "alpha": 102.57, "beta": 92.5, "gamma": 94.11}, "sites": [["Ba", "2i", 0.2018, 0.2765, 0.4317], ["Zn", "2i", 0.2007, 0.1119, 0.8946], ["P", "2i", 0.2972, 0.7689, 0.2855], ["P", "2i", 0.2949, 0.6887, 0.8998], ["O", "2i", 0.0677, 0.8857, 0.2974], ["O", "2i", 0.1112, 0.8447, 0.9061], ["O", "2i", 0.2153, 0.5218, 0.7534], ["O", "2i", 0.2702, 0.6275, 0.0901], ["O", "2i", 0.2951, 0.6521, 0.426], ["O", "2i", 0.4315, 0.2311, 0.1031], ["O", "2i", 0.4559, 0.1087, 0.7033]], "relaxed_in": "r²SCAN", "starting_structure": "a measured one from the Crystallography Open Database"}, "ground_state": {"method": "r²SCAN", "program": "our DFT code", "energy_above_hull_meV_per_atom": 0, "magnetic_order": "none"}, "notes_on_the_results": {"notes": ["VASP then ran HSE06 on five of the defect's structures and on the perfect cell, with the atoms held. Those are the states that were stable in r²SCAN or might become so, and the hybrid hasn't tested any other charge. The valence-band top is the perfect cell's highest level, moved by r²SCAN's step from its k-point to the true top, and the gap of 6.5 eV is HSE06's by our DFT code.", "The study in r²SCAN has these doubts. At a charge of +2, but for the move of the valence-band top to HSE06's, holes are bound hardly more deeply than in the perfect crystal, if at all, and may lie on the host. So that charge isn't counted. Whether a charge more positive than +1 is stable isn't known, since that turns on an energy that this method can't give. The hybrid ran only on its structures, so a level beside a charge of +2 isn't settled here either.", "As the Fermi level rises through the gap, the defect's charge goes from +1 to 0, then −2. (+1/0) lies 1.24 eV above the valence-band top and 5.26 eV below the conduction-band bottom. (0/−2) lies 2.96 eV above the valence-band top and 3.55 eV below the conduction-band bottom. It takes more than one electron at once (negative U), and there the charge −1 lies 0.19 eV higher.", "Counting from the valence-band top, the study from r²SCAN's energies, in the same gap, has (+2/+1) at 0.04 eV; (+1/0) at 1.25 eV; (0/−2) at 2.88 eV. Not all of that study's levels are settled.", "At a charge of −2, it has 1 P at 1.55 Å, and 3 O atoms have moved 0.6 to 0.8 Å away from it. At a charge of 0, it has 1 O at 1.54 Å and 1 P at 1.88 Å. At a charge of +1, with one unpaired electron and 66% of the atoms' spin on one O, it has 1 O at 1.35 Å.", "At a charge of +2, HSE06 leaves a force of 1.4 eV/Å, net of any in the perfect cell, on an atom of a localised state that misses being stable by 0.49 eV, so that state might gain up to some tenths of an eV by relaxing.", "HSE06 often makes so wide a gap too narrow, by a few tenths of an eV or, in the widest, by over 2 eV, so levels may lie further from one edge or both than is given, and one just inside the true gap may be missed."], "on_the_method": {"known_error": "This sort of defect wasn't checked systematically, but donors' levels deeper than 0.1 eV were 0.3 eV from measured ones on average, and anion vacancies' 0.5 eV."}}, "run_times": {"this_property": ["Our DFT code, r²SCAN single point (22 atoms, 36 k-points): 15 s on 4 vCPUs (AMD EPYC).", "Our DFT code, HSE06 single point with band energies (22 atoms, 24 k-points, bands at 1 k-point): 89 s on 16 vCPUs (AMD EPYC).", "Our DFT code, r²SCAN single point with band energies (22 atoms, 72 k-points, bands at 4 k-points): 10 s on 16 vCPUs (AMD EPYC).", "Our DFT code, r²SCAN DFPT Γ-point phonons, permittivity and Born charges with their ground state (22 atoms, 36 k-points, further k-points of its own for the field's response): 50 s on 16 vCPUs (AMD EPYC).", "pydefect, finite-size charge corrections, 20 runs: 2 to 4 s each on 4 vCPUs, summing to 46 s.", "Its runs, timed or not, include those on the perfect crystal, and the semilocal search for the defect's structures."]}}